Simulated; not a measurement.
{"property": "adsorption energy", "adsorbate": "AlMe3", "adsorbate_name": "trimethylaluminium", "adsorbate_formula": "C3H9Al", "surface": "bare Ru(0001)", "series": ["Adsorption of the methylaluminium chlorides on bare Ru(0001), changing the number of Cl", "Adsorption of compounds of Al on bare Ru(0001), changing the ligands", "Adsorption of the compounds MMe3 on bare Ru(0001), changing the central atom M", "Adsorption of AlMe3 on the close-packed faces of bare metals, changing the metal", "Adsorption of AlMe3 on the metals, nitrides and oxides that meet in selective deposition, changing the surface", "Adsorption of AlMe3 on Ru(0001), changing how the surface is ended"], "definition": "The energy of the slab with one adsorbate, less those of the relaxed clean slab and the free adsorbate, so that a negative one means binding. It has no zero-point, thermal or spin–orbit term.", "method": "Plane-wave PAW DFT, with a dipole correction and Gaussian smearing of 0.2 eV, extrapolated to none. r²SCAN+rVV10 relaxed the slabs at a cutoff of 570 eV with a shifted 2×2 mesh, and their energies are single points with a shifted 3×3 mesh. rev-vdW-DF2 and vdW-DF2 each relaxed the lowest structure and its references again, with no search of its own (so a looser form may be lower in it) and with the slab scaled to its own lattice, at 510 eV (570 for vdW-DF2). The free adsorbate is in a box, at Γ with 0.01 eV of smearing, relaxed from a conformer that the learned potential OrbMol chose. The DFT code's cutoffs are the middle of a smooth edge, and its single points have its search for lower electronic states. The slab's runs have no spin.", "slab": "The slab was cut from the bulk crystal, with 4 atomic layers. The lowest 2 are held at the bulk's places. Its cell has 64 Ru, and one adsorbate on one side, which is 0.99 per nm².", "search": "The learned potential PET-MAD with D3 and another learned potential proposed poses from 240 starts and 72 further moves. DFT took a few steps in 12 trials, and went on to relax 7. The search was for the whole molecule, and didn't look for its reactions, whose products may lie much lower. Starts were put in contact, so a barrier may lie between the gas and a structure here.", "known_errors": "Against 16 measured energies of NH₃ and small organic molecules on Cu, Ag, Au and Pt, r²SCAN+rVV10 failed our check. It missed them by 0.22 eV on average (31% of their mean), always binding too strongly, and changes between like cases by 0.22 eV (42%). The other methods' errors in the energies were 11% in rev-vdW-DF2, 34% in vdW-DF2 and 55% in RPBE (4 cases). None of those adsorbates had Al. Against the RPA on its own structures, on Cu, Ru, Mo and TiN, r²SCAN+rVV10 bound molecules more strongly by 0.42 eV on average (44%, in 38 cases), and atoms and radicals by 0.45 eV (12%, in 17). rev-vdW-DF2 did so by 21% and 13%. In 70 random cases, two searches that were at least as thorough as this one differed by over 0.05 eV in five (by up to 1.2 eV, or about 50%), and in a sixth only one of them found a minimum with the molecule whole. So a lower structure is missed in a few per cent or more. In 25 cases, 1.3 to 2 times the area moved the energy by 0.02 eV on average (1%), and 0.19 at most. On ten metallic faces two more held layers moved CO's and O's energies by 0.06 eV on average (2%), and by 0.13 at most.", "notes": ["The energies count from a single molecule, but its vapour can be largely dimers or larger clusters, from which it would bind less strongly."], "adsorption_energy_eV": {"r²SCAN+rVV10": -2.29, "rev-vdW-DF2": -1.88, "vdW-DF2": -0.9}, "agreement": "The 3 functionals agree on the sign. They span 1.39 eV, or 61% of r²SCAN+rVV10's value.", "the_same_from_half_of_Al2Me6_eV": {"r²SCAN+rVV10": -1.73, "rev-vdW-DF2": -1.44, "vdW-DF2": -0.68}, "lower_product_from_another_start": {"about": "So in r²SCAN+rVV10 the whole adsorbate is at best metastable. The barrier to this wasn't calculated and may be high, and other products may lie lower.", "binding": "It is split into CH3Al (bonded to the surface's Ru) and 2 × CH3 (bonded to the surface's Ru). Within the adsorbate 2 Al–C bonds opened.", "energy_from_the_same_zero_eV": {"r²SCAN+rVV10": -3.25, "rev-vdW-DF2": -2.93, "vdW-DF2": -1.14}}, "log10_of_the_desorption_rate_per_s": {"about": "Only an estimate, which takes the binding energy for the barrier. Its prefactor of 1e16 per second is assumed, and could be off by two or three powers of ten. Each 0.1 eV of error in the energy is about another, and r²SCAN+rVV10 mostly binds too strongly, so the true rate is probably higher, and may lie outside the range. A reaction may come first.", "150 °C": {"r²SCAN+rVV10": -11, "range_over_the_functionals": [-11, 5]}, "300 °C": {"r²SCAN+rVV10": -4, "range_over_the_functionals": [-4, 8]}}, "in_r²SCAN+rVV10": {"geometry": {"about": "A bond here is a distance within 0.4 Å of the sum of two covalent radii, or 0.3 Å with H.", "binding": "Its Al is bonded to 3 Ru of the surface; 3 of its C are each bonded to 1 Ru of the surface.", "bonds_to_the_surface": {"adsorbate Al (which had bonds to 3 C) to surface Ru": {"ang": [2.47, 2.51, 2.51], "bond_index_ICOBI": [0.3, 0.28, 0.28]}, "adsorbate C (which had bonds to 1 Al and 3 H) to surface Ru": {"ang": [2.34, 2.54, 2.54], "bond_index_ICOBI": [0.34, 0.18, 0.17]}}, "height_of_its_lowest_Al_over_the_outermost_Ru_ang": 1.95, "its_most_changed_bonds_free_and_adsorbed_ang": {"Al–C": [[1.953, 2.107], [1.953, 2.007], [1.953, 2.006]], "C–H": [[1.092, 1.121], [1.095, 1.107], [1.095, 1.107], [1.095, 1.09]]}, "angles_free_and_adsorbed_deg": {"at its bonded Al": [[120.0, 120.0, 120.0], [110.4, 110.4, 115.6]]}, "largest_move_in_the_slab_but_for_H_ang": {"Ru": 0.13}, "shortest_distance_to_its_periodic_images_ang": 5.68}, "parts_of_the_energy_eV": {"straining_the_slab": 0.29, "straining_the_adsorbate": 1.12, "between_its_periodic_images_without_the_slab": 0.0, "joining_the_two_in_those_shapes": -3.7}, "rVV10's_term_within_the_whole_eV": -0.64, "bader_charges_e": {"net_on_the_adsorbate's_atoms": 0.41, "at_its_closest_bonds_before_and_after": {"adsorbate Al (which had bonds to 3 C)": [2.35, 2.34], "adsorbate C (which had bonds to 1 Al and 3 H)": [-0.75, -0.57], "surface Ru": [-0.06, -0.17]}}, "dipole_of_the_free_adsorbate_debye": 0.0, "work_function_clean_and_covered_eV": [5.15, 4.1], "d_band_centre_of_the_clean_site_from_the_fermi_level_eV": {"Ru": -1.59}, "other_relaxed_structures": [{"binding": "Its Al is bonded to 3 Ru of the surface; 2 of its C are each bonded to 1 Ru of the surface.", "closest_bonds": ["adsorbate Al (which had bonds to 3 C) to surface Ru, 2.46 Å", "adsorbate Al (which had bonds to 3 C) to surface Ru, 2.46 Å"], "energy_from_the_same_zero_eV": -2.26}, {"binding": "Its Al is bonded to 3 Ru of the surface; 3 of its C are each bonded to 1 Ru of the surface.", "closest_bonds": ["adsorbate Al (which had bonds to 3 C) to surface Ru, 2.52 Å", "adsorbate Al (which had bonds to 3 C) to surface Ru, 2.52 Å"], "energy_from_the_same_zero_eV": -2.26}, {"binding": "Its Al is bonded to 3 Ru of the surface; 3 of its C are each bonded to 1 Ru of the surface.", "closest_bonds": ["adsorbate Al (which had bonds to 3 C) to surface Ru, 2.48 Å", "adsorbate Al (which had bonds to 3 C) to surface Ru, 2.52 Å"], "energy_from_the_same_zero_eV": -2.23}], "structure": {"about": "In Å, from the slab's nearest atom, with z along the outward normal.", "cell_ang": [[10.788, 0.0, 0.0], [-5.394, 9.343, 0.0], [0.0, 0.0, 27.0]], "adsorbate": ["Al 1.43 0.85 1.88", "C 1.43 2.91 2.31", "H 0.54 3.53 2.43", "H 2.33 3.52 2.43", "H 1.43 2.31 3.26", "C 3.13 0.00 2.52", "H 3.66 0.78 3.06", "H 3.92 -0.52 1.95", "H 2.76 -0.77 3.21", "C -0.27 0.00 2.53", "H 0.09 -0.77 3.22", "H -0.81 0.79 3.07", "H -1.06 -0.52 1.95"], "nearest_atoms_of_the_slab": ["Ru 0.00 0.00 0.00", "Ru 2.85 0.01 0.00", "Ru 1.43 2.48 0.02", "Ru 5.50 0.06 -0.09", "Ru -2.65 0.06 -0.09", "Ru 4.13 -2.32 -0.09", "Ru -1.28 -2.32 -0.09", "Ru 2.80 4.74 -0.09", "Ru 0.06 4.74 -0.09", "Ru 4.17 2.41 -0.08", "Ru -1.30 2.40 -0.09", "Ru 1.43 -2.33 -0.08"]}}, "as_the_other_functionals_relaxed_it": {"rev-vdW-DF2": {"lattice_longer_by_percent": 0.5, "bond_from_its_Al_to_Ru_ang": 2.49}, "vdW-DF2": {"lattice_longer_by_percent": 3.6, "binding": "Its Al is bonded to 3 Ru of the surface; 2 of its C are each bonded to 1 Ru of the surface.", "bond_from_its_Al_to_Ru_ang": 2.62}}, "orbital_levels_from_the_vacuum_eV": {"about": "An empty level within 1.2 eV of the vacuum is left out.", "r²SCAN+rVV10": {"free_adsorbate": {"highest_filled": -6.51}}}, "runs_below": "They are those on the slab with its adsorbate, and any that ran out of memory. The references' had like inputs, and are left out with their warnings. The first steps were stopped after six on purpose, which the DFT code can call a failure.", "run_times": ["relaxations with a learned potential, and not DFT, 2 runs (77 atoms): 3 to 28 s each on one shared H100.", "anneals by molecular dynamics, and relaxations with a learned potential, and not DFT (77 atoms): 25 s on one shared H100.", "search for poses with the learned potential PET-MAD-S 1.6.0 and D3 (77 atoms): 1,197 s on 16 vCPUs (AMD EPYC).", "r²SCAN+rVV10 first steps from several poses in the DFT code, 4 runs (77 atoms): 282 to 603 s each on 8 vCPUs (AMD EPYC).", "r²SCAN+rVV10 relaxation, 3 runs (77 atoms): 69 to 534 s each on 8 vCPUs (AMD EPYC).", "r²SCAN+rVV10 single point, 5 runs (77 atoms): 241 to 472 s each on 8 vCPUs (AMD EPYC).", "rev-vdW-DF2 relaxation, 2 runs (77 atoms): 133 to 179 s each on 8 vCPUs (AMD EPYC).", "rev-vdW-DF2 single point, 2 runs (77 atoms): 98 to 102 s each on 8 vCPUs (AMD EPYC).", "vdW-DF2 relaxation, 2 runs (77 atoms): 185 to 621 s each on 8 vCPUs (AMD EPYC).", "vdW-DF2 single point, 2 runs (77 atoms): 81 to 85 s each on 8 vCPUs (AMD EPYC).", "run in the DFT code that needed more memory: 50 s on 8 vCPUs (AMD EPYC)."]}